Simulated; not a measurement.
{"formula": "C18H22MgO14", "space_group": "P-1", "property": "spin–orbit splittings at the band edges", "method": {"name": "r²SCAN with spin–orbit coupling", "program": "dft", "known_error": "In our tests on 11 semiconductors with no atom heavier than tellurium, r²SCAN's split-off energies were typically 5% under the measured ones (in Carrier and Wei, arXiv:cond-mat/0403409), while its gaps are usually too narrow, and its spin splittings have had only one test against measurement (Sakano et al., arXiv:1205.3005)."}, "notes": ["The bands, and so the gap, were made self-consistent with spin–orbit coupling, with no atom moved.", "The crystal has an inversion, which with time reversal keeps every level twofold, so no band's spins are split.", "Coordinates of k are in the reciprocal axes of the conventional cell.", "The remaining notes are on the crystal's structure and ground state.", "In a crystal of molecules, the gap in r²SCAN+rVV10 was typically 35 to 45% narrower than by G₀W₀ in our tests."], "values": {"r²SCAN_gap_without_the_coupling_eV": 3.43, "r²SCAN_gap_with_the_coupling_eV": 3.43, "valence_top_at": "near k = (0.5, 0, −0.17)", "conduction_bottom_at": "zone-boundary point k = (0.5, −0.5, 0)", "valence_spin_splitting_meV": 0, "valence_spin_splitting_coefficient_α_eV_Å": 0, "conduction_spin_splitting_meV": 0, "conduction_spin_splitting_coefficient_α_eV_Å": 0}, "structure": {"cell": {"a": 4.832, "b": 5.507, "c": 18.069, "alpha": 92.16, "beta": 93.29, "gamma": 94.36}, "sites": [["Mg", "1a", 0, 0, 0], ["H", "2i", 0.1434, 0.271, 0.678], ["H", "2i", 0.1608, 0.4249, 0.419], ["H", "2i", 0.1359, 0.6339, 0.7463], ["H", "2i", 0.1924, 0.7734, 0.2237], ["H", "2i", 0.2152, 0.7274, 0.1023], ["H", "2i", 0.2455, 0.3811, 0.0493], ["H", "2i", 0.3815, 0.8183, 0.484], ["H", "2i", 0.4339, 0.9587, 0.1016], ["H", "2i", 0.3872, 0.4919, 0.8026], ["H", "2i", 0.4464, 0.2852, 0.989], ["H", "2i", 0.494, 0.4761, 0.3225], ["C", "2i", 0.0032, 0.1087, 0.6793], ["C", "2i", 0.0156, 0.9255, 0.6242], ["C", "2i", 0.1075, 0.6942, 0.8631], ["C", "2i", 0.1673, 0.2833, 0.3759], ["C", "2i", 0.1828, 0.9164, 0.2662], ["C", "2i", 0.2252, 0.9605, 0.5689], ["C", "2i", 0.2768, 0.6576, 0.796], ["C", "2i", 0.3563, 0.3115, 0.3211], ["C", "2i", 0.3619, 0.1281, 0.2657], ["O", "2i", 0.1101, 0.4448, 0.134], ["O", "2i", 0.1951, 0.8586, 0.9109], ["O", "2i", 0.2253, 0.7826, 0.5186], ["O", "2i", 0.2543, 0.3123, -0.0017], ["O", "2i", 0.2937, 0.855, 0.0716], ["O", "2i", 0.3883, 0.1454, 0.571], ["O", "2i", 0.4678, 0.8642, 0.7913]], "relaxed_in": "r²SCAN+rVV10", "starting_structure": "a measured one from the Crystallography Open Database"}, "ground_state": {"method": "r²SCAN+rVV10", "program": "dft", "energy_above_hull_meV_per_atom": 151, "magnetic_order": "none"}, "notes_on_the_results": {"notes": ["Without the coupling, neither edge is a threefold level that lies clear of the other bands, so no split-off energy is given.", "The remaining notes are on the crystal's structure and ground state.", "Its volume ends 8% smaller than in the measured structure from which it began. The calculation leaves out thermal and zero-point expansion."]}, "run_times": {"this_property": ["r²SCAN single point, 2 runs (55 atoms): 14 s (24 k-points) and 18 s (80 k-points) on 16 vCPUs (Intel Xeon).", "r²SCAN single point with band energies, 2 runs (55 atoms, 24 k-points): 7 s (bands at 22 k-points) and 26 s (bands at 68 k-points) on 16 vCPUs.", "r²SCAN+SOC single point with band energies (55 atoms, 24 k-points, with a search for the band edges over many further k-points): 22 s on 16 vCPUs (AMD EPYC).", "Together these used 23 vCPU-minutes."]}}